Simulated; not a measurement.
{"fragment": "cyclo[CH2CH2CH2CH2CH2CH2]", "formula": "C6H12", "face": "Ru(10-15)", "about": "Part of a network of reactions for the thermal atomic layer deposition of Ru on itself. The slab was cut from the crystal at rev-vdW-DF2's lattice (a = 2.711, c = 4.276 Å), and is 7.2 Å thick, with its lowest 50% of atoms held. It has narrow (0001) terraces, between steps of both close-packed sorts. In rev-vdW-DF2's tests of this slab with Cl, CO and an adatom, a finer k-mesh than the energies' moved an energy of adsorption by up to 0.01 eV (0.6%), a wider cell (where the site was the same) by 0.01 eV (0.6%), and more held layers by 0.13 eV (7.0%), where the percentages are of those energies' mean size.", "method": "Plane-wave PAW DFT. rev-vdW-DF2 made the structures and vibrations, from starts that learned potentials proposed, and r²SCAN+rVV10, optB88-vdW and RPBE are single points on those structures. optB88-vdW is close kin to rev-vdW-DF2, so their agreement shows little, and RPBE has no dispersion, so it binds large fragments too weakly. A star marks what is adsorbed. Each fragment is alone in its cell on a clean face, where a film that grows is crowded and rough. Energies are electronic, with no zero-point energy unless they say so. The slab is Ru80, with its lowest 40 atoms held, in a cell of 1.35 nm² by 25 Å, with a dipole correction. Its k-mesh is 2×2 shifted for structures and 3×3 for energies, which are extrapolated from a Gaussian smearing of 0.2 eV. Each energy had a search for lower electronic states. rev-vdW-DF2's also tested for a magnet, and the other methods have spin only where it found one. Free molecules and solids were relaxed in rev-vdW-DF2 too, in cells and meshes of their own, and each method has one cutoff for them and the slab. Atoms count as bonded within 1.22 times the sum of their covalent radii plus 0.1 Å, and hollows of different stacking aren't told apart. Wavenumbers are with the slab held still, so by the reduced mass the stretch of a bond to one of its atoms is too low, by up to about half where that atom is much the lighter.", "search": "The learned potential PET-MAD relaxed 112 starts, which were made by docking it at random sites. It then tried 96 changes to the lowest. Another learned potential relaxed 144 more starts. DFT relaxed 5 of the proposed structures.", "known_errors": ["Against 9 binding energies of H, O and small molecules on Ru, Rh and Ir, derived from measurements, the mean absolute error was 0.33 eV (29% of the mean size) in rev-vdW-DF2, 0.49 (43%) in r²SCAN+rVV10, 0.33 (29%) in optB88-vdW and 0.29 (25%) in RPBE. In rev-vdW-DF2, all of them were too strong. RPBE's error is mostly that of NH₃ and two alkanes, which it binds too weakly or not at all. In rev-vdW-DF2, 7 differences between them of over 0.2 eV (0.61 on average) were 25% off, and 100% had the right sign. So rev-vdW-DF2 missed our pass mark (0.2 eV and 25%, with differences under 50% off and 85% right in sign). Trends between faces are barely tested. No measured case had a halogen, a precursor or a large ligand, or was on Mo or a compound.", "A random 75 early fragments were searched again, about three times as hard and from another seed. In rev-vdW-DF2 that found a state over 0.1 eV lower (3% of a mean formation energy) in 6 of them, by at most 0.8 eV. The larger ones among them had had about 50 to 65 starts on PET-MAD, where later ones have 112."], "adsorption_energy_eV": {"reaction": "cyclo[CH2CH2CH2CH2CH2CH2](g) → cyclo[CH2CH2CH2CH2CH2CH2]*", "rev-vdW-DF2": -0.83, "r²SCAN+rVV10": -1.05, "optB88-vdW": -0.89, "RPBE": 0.26, "range": "1.31 eV, 173% of their mean size (0.22 eV without RPBE)", "signs": "differ, but only by RPBE's"}, "formation_energy_eV": {"reaction": "6 CH4(g) → cyclo[CH2CH2CH2CH2CH2CH2]* + 6 H2(g)", "rev-vdW-DF2": 2.99, "r²SCAN+rVV10": 3.29, "optB88-vdW": 2.94, "RPBE": 4.98, "range": "2.04 eV, 57% of their mean size (0.35 eV without RPBE)", "signs": "agree"}, "desorption": {"about": "Whole, by detailed balance with an ideal gas, assuming that every collision sticks with no barrier, on 15 sites a nm². It may react sooner. The adsorbate's atoms vibrate harmonically on a rigid slab, with imaginary modes and those under 50 cm⁻¹ raised to that, which understates the entropy of what is loosely bound.", "°C": [200, 300, 400], "rev-vdW-DF2_zero_point_change_on_adsorbing_eV": -0.06, "free_energy_of_adsorption_at_10_Pa_eV": {"rev-vdW-DF2": [0.28, 0.51, 0.74], "r²SCAN+rVV10": [0.05, 0.28, 0.51], "optB88-vdW": [0.21, 0.45, 0.67]}, "log10_rate_constant_per_s": {"rev-vdW-DF2": [6.9, 8.4, 9.4], "r²SCAN+rVV10": [4.5, 6.4, 7.7], "optB88-vdW": [6.2, 7.8, 8.9], "range": [2.4, 2.0, 1.7]}, "unbound_at_this_structure_or_too_weakly_bound_for_a_rate_in": ["RPBE"]}, "in_rev-vdW-DF2": {"bonded": "C to 1 Ru; H to 1 Ru", "bonds_to_the_slab_Å": {"C4–Ru(s)": [2.49], "H5–Ru(s)": [1.99]}, "own_bonds_Å": {"C1–C4": 1.53, "C4–H5": 1.15, "C4–C7": 1.53, "C7–C10": 1.53, "C10–C13": 1.53, "C1–C16": 1.53, "C13–C16": 1.53}, "bader_charge_e": -0.01, "bader_charges_e": {"C1": 0.04, "C4": -0.05, "C7": 0.05, "C10": 0.04, "C13": 0.05, "C16": 0.04}, "work_function_eV": {"clean": 4.87, "with_it": 4.34}, "d_band_centre_of_the_bonded_atoms_when_clean_eV": -1.32, "largest_move_of_a_slab_atom_Å": 0.05, "wavenumbers_cm-1": "28 39 59 76 96 109 238 259 379 422 440 540 759 790 804 850 854 873 934 991 1012 1017 1025 1069 1072 1150 1180 1225 1230 1245 1252 1294 1314 1317 1327 1333 1391 1415 1415 1423 1436 1484 2415 2717 2752 2829 2854 2885 2911 2926 2932 2959 2964 2965", "poses_and_their_eV_above_it_on_the_structures_mesh": [["C to 1 Ru; H to 1 Ru", 0.0], ["no bond to the slab", 0.1], ["no bond to the slab", 0.12]], "structure_Å": "C1 0.00 0.00 2.70; H2 0.48 -0.10 3.69; H3 0.47 -0.78 2.05; C4 0.27 1.39 2.13; H5 -0.23 1.41 1.10; H6 1.38 1.59 2.08; C7 -0.42 2.51 2.92; H8 -0.23 3.48 2.43; H9 0.02 2.57 3.93; C10 -1.92 2.24 3.01; H11 -2.35 2.31 1.99; H12 -2.41 3.02 3.60; C13 -2.21 0.85 3.59; H14 -1.89 0.82 4.64; H15 -3.30 0.67 3.58; C16 -1.50 -0.25 2.80; H17 -1.70 -1.24 3.24; H18 -1.92 -0.29 1.77; Ru(s) 1.33 1.61 -0.11"}, "run_times": ["a search for a fragment's poses with the learned potential PET-MAD (98 atoms): 640 s on 16 vCPUs (Intel Xeon).", "relaxations with a learned potential, and not DFT (98 atoms): 34 s on one shared H100.", "rev-vdW-DF2 relaxation of a slab, 6 runs (80 to 98 atoms): 45 to 757 s each on 16 vCPUs (AMD EPYC, Intel Xeon).", "rev-vdW-DF2 single point on a slab, with a search for lower electronic states, 3 runs (80 to 98 atoms): 31 to 454 s each on 16 vCPUs (AMD EPYC).", "r²SCAN+rVV10 single point on a slab, with a search for lower electronic states, 2 runs (80 to 98 atoms): 170 to 538 s each on 16 vCPUs (AMD EPYC).", "optB88-vdW single point on a slab, with a search for lower electronic states, 2 runs (80 to 98 atoms): 45 to 212 s each on 16 vCPUs (AMD EPYC, Intel Xeon).", "RPBE single point on a slab, with a search for lower electronic states, 2 runs (80 to 98 atoms): 39 to 75 s each on 16 vCPUs (AMD EPYC).", "rev-vdW-DF2 force constants of an adsorbate by finite differences in the DFT code, 3 runs (98 atoms): 751 to 1,021 s each on 16 vCPUs (AMD EPYC)."]}